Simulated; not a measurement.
{"formula": "WO2Cl2", "space_group": "Pmc2_1", "property": "electronic permittivity and Born charges", "method": {"name": "HSE06 perturbation theory, with the ions held, on the structure from r²SCAN+rVV10", "program": "dft", "known_error": "In our tests of HSE06 on 19 crystals without moments, the electronic permittivity was typically 2% from the measured one, and at worst 35% too low."}, "notes": ["The indices and the reflectance, at normal incidence, hold well below the gap and above the vibrations, and the polarisability is by Clausius and Mossotti's relation. A single permittivity is a mean over directions, and the single index and the reflectance follow from the mean electronic permittivity. The principal indices are listed lowest first, and the birefringence is their spread.", "Tensors have x along a and y in the plane of a and b, and a Born tensor is that of the atom at its site's listed position, with a row for each direction of the field. An element's sites are numbered in the structure's order.", "The structure's stability wasn't tested in HSE06.", "The values leave out spin–orbit coupling.", "The remaining notes are on the crystal's structure and ground state.", "The gap in r²SCAN+rVV10 is typically 20 to 30% too narrow, by our tests."], "caution": "The crystal's structure or ground state is in some doubt; see the notes after the results.", "values": {"electronic_permittivity": 3.31, "refractive_index": 1.82, "principal_refractive_indices": [1.761, 1.825, 1.874], "birefringence": 0.112, "reflectance_below_the_gap": 0.085, "electronic_polarisability_Å3_per_formula_unit": 12.2, "electronic_permittivity_tensor": [[3.1, 0, 0], [0, 3.33, 0], [0, 0, 3.51]], "born_charges_e": [{"site": "W", "mean": 6.5, "tensor": [[4.05, 0, 0], [0, 7.38, -0.21], [0, -0.62, 8.07]]}, {"site": "O1", "mean": -2.56, "tensor": [[-0.59, 0, 0], [0, -0.92, 0.31], [0, 0.71, -6.19]]}, {"site": "O2", "mean": -2.37, "tensor": [[-0.56, 0, 0], [0, -5.63, -0.16], [0, -0.51, -0.93]]}, {"site": "Cl", "mean": -0.78, "tensor": [[-1.45, -0.17, 0.15], [-0.14, -0.42, 0.03], [0.12, 0.02, -0.47]]}]}, "structure": {"cell": {"a": 7.978, "b": 3.865, "c": 7.623}, "sites": [["W", "2a", 0, 0.0554, 0], ["O", "2a", 0, 0.0071, 0.2308], ["O", "2a", 0, 0.4925, 0.483], ["Cl", "4c", 0.2838, 0.0165, 0.4664]], "relaxed_in": "r²SCAN+rVV10", "starting_structure": "a calculated one from the Materials Project"}, "ground_state": {"method": "r²SCAN+rVV10", "program": "dft", "energy_above_hull_meV_per_atom": 17, "magnetic_order": "none"}, "notes_on_the_results": {"notes": ["Light that passes straight through the layers has indices of 1.825 and 1.874, which differ by 0.049.", "The remaining notes are on the crystal's structure and ground state.", "The crystal lies 17 meV per atom above another structure of this formula, one from our own calculations in space group Cc."]}, "run_times": {"this_property": ["HSE06 single point (10 atoms, 24 k-points): 12 s on 16 vCPUs (AMD EPYC).", "HSE06 DFPT permittivity and Born charges with their ground state (10 atoms, 24 k-points, further k-points of its own for the field's response): 2.3 min on 16 vCPUs (Intel Xeon).", "Together these used 40 vCPU-minutes."]}}